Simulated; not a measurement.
{"property": "core-level binding energies and their shifts (XPS)", "surface": "hydroxylated MgO(111), with 13.1 bridging OH per nm²", "species": "What this step leaves on the surface.", "step": "First ligand exchange, on hydroxylated MgO(111), with 13.1 bridging OH per nm²: SiMe₃(NMe₂) binds at O–H and loses NMe₂ as HNMe₂", "equation": "O–H* + SiMe₃(NMe₂) → O–SiMe₃* + HNMe₂", "notation": "A star marks what is bound to the surface. Me is methyl and NMe₂ is dimethylamido.", "molecules": ["SiMe₃(NMe₂), (dimethylamino)trimethylsilane (DMATMS)", "HNMe₂, dimethylamine"], "structure_from": "r²SCAN+rVV10 in our DFT code relaxed it, after a search with a learned potential. In that functional the step's energy is -0.84 eV, where a negative one is downhill. That doesn't show that the step occurs, and the product may have lower forms.", "series": ["Core levels after a step on several surfaces: SiMe₃(NMe₂) binds at X–H and loses NMe₂ as HNMe₂, changing the surface"], "slab": "The slab was cut from the bulk crystal, with 3 layers of Mg, of which the lowest is held. Both its outer planes are of OH. Here its cell has 48 O, 36 Mg, 32 H, Si and 3 C in all, on 0.91 nm², which makes 1.09 of the added species per nm².", "definition": "A binding energy is the energy that takes one electron out of that atom's core shell, with the other electrons relaxed and the nuclei held, as in the main line of an X-ray photoelectron spectrum (XPS). It counts from the clean face's vacuum level, with the substrate's own lines held where they are on the clean face, as spectra are aligned in practice. A measured spectrum counts from the sample's Fermi level, and so lies several eV lower, so it's the distances between the lines here, the substrate's included, that compare with one. A shift is this line less the other, so that a positive one is a higher binding energy. Its initial-state part is the change in the depth of the shell's Kohn–Sham level without a hole, and its final-state part is the rest, which is negative where the hole is better screened. Satellites, multiplets and vibrations are left out.", "method": "Plane-wave PAW DFT in VASP 6.6.1, in r²SCAN, HSE06 and PBEsol, all on that one structure, with a cutoff of 450 eV, real-space projectors, Gaussian smearing of 0.05 eV, the Γ point, and the Coulomb kernel cut off across the vacuum. The PAW files are O, Mg_GW, H, Si_GW and C. Each energy is the difference of two self-consistent total energies, with and without the hole (ΔSCF). The hole is spherical and has no spin, and the rest of the core is frozen. The runs have no spin. The electron leaves the slab. Our own classical correction turns the thin slab, with a hole in every cell, into a thick solid with one hole. It treats the hole as a charge in a layered dielectric (after Komsa and Pasquarello, Phys. Rev. Lett. 110, 095505, 2013), whose permittivity is the slab's own answer to a field in r²SCAN. With a hole the bands' fillings are held, with few or no empty bands, so VASP's warnings of too few bands and of their order are expected. The energy is minimised until a step gains under 3 meV, or for at most 16 steps (twice, if those still gain over 30), in PBEsol from the ground state's orbitals, and then in each other functional from the last one's. That aims at the state which grows out of the ground state, though where the hole pulls an empty level down, electrons can drift into it. Charges are Bader's, from critic2, and count the hole's own. They're only a rough guide to a shift, since a hole makes its atom's basin swell, and the border between two atoms of one element moves easily. So a species' gain of Bader electrons overstates what the hole draws from the slab, most of all where its atom is bonded to the surface. A bond here is a distance within about 0.4 Å of the sum of two covalent radii. For H that is 0.3 Å, so a line's fragment may be named without an H that bridges to the surface.", "scale": "The calculation gives only differences, so each functional is made to match one measured line of each element, which no shift depends on: Si 2p3/2 at 107.1 eV in SiH4 gas (our estimate from the 107.3 eV that Ozaki et al., 2016 give for Si 2p, which we take for the doublet's centre); C 1s at 290.84 eV in CH4 gas (as given by Wang and Chong, 2025); O 1s at 539.9 eV in H2O gas (as given by Ozaki et al., 2016); Mg 2p3/2 at 49.5 eV from the Fermi level in magnesium (as given by the X-Ray Data Booklet), with HSE06 made to match r²SCAN on MgCp2 gas instead. ", "known_errors": "Our lab check was on OH, water and small molecules on oxides, half of them on TiO₂. r²SCAN missed 14 measured shifts between two lines of one element in one sample by 0.30 eV on average, or 11% of their mean size (HSE06 by 0.31 eV and PBEsol by 0.29 eV), and by 1.1 at most, and had the right sign in 14 of the 14 of 0.2 eV or more. It missed 4 distances between lines of unlike elements by 0.34 eV on average, or 0.16% (HSE06 by 0.26 eV and PBEsol by 0.53 eV), and by 0.5 at most. That met our own marks. It had no case like this one, with such a species on this sort of substrate, so these values' errors may be larger. The scale of Mg is set in a metallic crystal, and carries over to other materials less well. On such scales r²SCAN's binding energies of gases were off from measurements by -0.1 to +0.1 eV for Sn, -1.2 to -0.3 eV for Ti, -1.1 to -0.3 eV for Cr, +0.3 to +0.4 eV for Fe and +0.2 to +0.9 eV for Co (at most 0.3%), and no other element was tested. A distance between such a line and another element's has that error too, and shifts between like compounds should be surer. On the molecules by which we chose the PAW files, r²SCAN's shifts differed on average from those of all-electron PySCF, whose whole core relaxes, by 0.18 eV for Si (7%; 6 molecules; 0.11 eV in the final-state part alone), 0.05 eV for C (1%; 10 molecules; 0.03 eV in the final-state part alone), 0.03 eV for O (2%; 8 molecules; 0.05 eV in the final-state part alone) and 0.29 eV for Mg (12%; 4 molecules; 0.07 eV in the final-state part alone). In tests on a few insulators and semiconductors, a line moved by 0.03 eV on average and 0.16 at most with the holes twice as far apart, at the same coverage (21 holes, in PBEsol); by 0.03 eV on average and 0.10 at most with a thicker slab (9 holes, in PBEsol); by 0.01 eV on average and 0.08 at most with a finer k-mesh (15 holes, in PBEsol); by 0.03 eV on average and 0.13 at most with a cutoff of 600 eV and exact projectors (9 holes, in r²SCAN). Between our thin slabs of one compound, the distance of the substrate's own lines from each other varies by up to about 0.4 eV (0.7 in SrTiO₃). No shift of a surface species from a free molecule was checked against measurements, and such a one also has the error of the face's vacuum level. The lines are for this coverage, and include the field of the species in the other cells. In three PBEsol tests outside metals, a quarter of the coverage moved a line by 0.14 to 0.37 eV, or 14 to 27% of the species' change to the vacuum level. A line also depends on its structure: bonds 0.02 Å shorter moved one molecule's Hf 4f by 0.22 eV.", "doubts_on_the_structure": ["Each line's atom is described by its bonds in the structure that was used."], "substrate": {"about": "Its own lines are of a hole on one atom near the clean slab's middle, which is only 3 Å under its outermost atoms, moved by their initial-state shifts to the mean of that element's atoms there.", "binding_energy_eV": {"Mg 2p3/2": {"r²SCAN": 51.51, "HSE06": 51.55, "PBEsol": 51.35}, "O 1s": {"r²SCAN": 532.23, "HSE06": 532.09, "PBEsol": 532.36}}, "electronic_permittivity_in_the_slab's_middle_in_r²SCAN": 2.9, "change_of_the_vacuum_level_from_the_clean_face's_in_r²SCAN_eV": 0.63}, "lines": [{"line": "Si 2p3/2", "atom": "Si1", "which_is": "Si in C3H9Si, bonded to 3 C, and to O of the surface", "atoms_like_it_with_itself": 1, "bond_lengths_ang": {"C": [1.89, 1.89, 1.89], "surface O": [1.62]}, "height_over_the_clean_face's_outermost_heavy_atom_ang": 1.9, "binding_energy_eV": {"r²SCAN": 104.18, "HSE06": 104.19, "PBEsol": 104.13}, "shifts": [{"from": "free SiMe3(NMe2)'s Si bonded to N and 3 C", "eV": {"r²SCAN": -1.67, "HSE06": -1.69, "PBEsol": -1.73}, "initial-state_part_in_r²SCAN_eV": -0.92, "final-state_part_in_r²SCAN_eV": -0.75}], "in_r²SCAN": {"bader_charge_without_and_with_the_hole_e": [2.91, 2.26], "species'_gain_of_bader_electrons_with_the_hole": 0.27, "correction_for_the_hole's_images_already_included_eV": 3.45}}, {"line": "C 1s", "atom": "C2", "which_is": "C in C3H9Si, bonded to 3 H and Si", "atoms_like_it_with_itself": 3, "bond_lengths_ang": {"H": [1.09, 1.09, 1.09], "Si": [1.89]}, "height_over_the_clean_face's_outermost_heavy_atom_ang": 2.7, "binding_energy_eV": {"r²SCAN": 287.95, "HSE06": 287.97, "PBEsol": 287.97}, "shifts": [{"from": "free SiMe3(NMe2)'s C bonded to 3 H and Si", "eV": {"r²SCAN": -1.72, "HSE06": -1.72, "PBEsol": -1.77}, "initial-state_part_in_r²SCAN_eV": -0.84, "final-state_part_in_r²SCAN_eV": -0.88}], "in_r²SCAN": {"bader_charge_without_and_with_the_hole_e": [-0.7, -1.38], "species'_gain_of_bader_electrons_with_the_hole": 0.11, "correction_for_the_hole's_images_already_included_eV": 3.54}}, {"line": "O 1s", "atom": "O3", "which_is": "surface O bonded to 3 Mg, and to Si of the species", "atoms_like_it_with_itself": 1, "bond_lengths_ang": {"Mg": [2.13, 2.13, 2.13], "species Si": [1.62]}, "height_over_the_clean_face's_outermost_heavy_atom_ang": 0.2, "binding_energy_eV": {"r²SCAN": 533.7, "HSE06": 533.58, "PBEsol": 533.75}, "shifts": [{"from": "the substrate's own line", "eV": {"r²SCAN": 1.47, "HSE06": 1.49, "PBEsol": 1.39}, "initial-state_part_in_r²SCAN_eV": 1.31, "final-state_part_in_r²SCAN_eV": 0.16}], "in_r²SCAN": {"bader_charge_without_and_with_the_hole_e": [-1.63, -0.93], "correction_for_the_hole's_images_already_included_eV": 3.26}}], "agreement_of_the_functionals": {"shifts_whose_sign_they_agree_on": 3, "shifts_whose_sign_they_disagree_on": 0, "their_mean_span": "0.07 eV, or 4% of the shifts' mean size"}, "clean_face's_top_atoms'_binding_energies_in_r²SCAN_eV": ["O bonded to H and 3 Mg, 0.0 Å deep: 534.41", "O bonded to 6 Mg, 2.3 Å deep: 532.23"], "structure": {"about": "In Å, with z along the outward normal. The atoms with lines are numbered, and the rest of the species and the slab's nearest atoms follow.", "cell_ang": [[10.276, 0.0, 0.0], [-5.138, 8.899, 0.0], [0.0, 0.0, 22.0]], "atoms": ["Si1 0.00 0.00 0.00", "C2 -1.52 -0.76 0.83", "O3 0.00 0.01 -1.62", "C 0.11 1.69 0.83", "H -0.78 2.31 0.66", "H 0.17 1.53 1.91", "H 0.99 2.27 0.54", "H -2.46 -0.28 0.54", "H -1.41 -0.62 1.91", "H -1.61 -1.83 0.65", "C 1.41 -0.95 0.83", "H 2.39 -0.49 0.66", "H 1.46 -2.00 0.54", "H 1.24 -0.92 1.91", "H 2.64 -1.52 -0.95", "H -2.64 -1.52 -0.95", "H 0.00 3.05 -0.95", "Mg -1.70 0.01 -2.89", "Mg 0.86 -1.47 -2.89", "Mg 0.85 1.49 -2.89", "H -0.03 -3.02 -0.90", "H 2.64 1.49 -0.90", "H -2.60 1.55 -0.90", "O -2.58 -1.49 -1.90", "O 0.00 2.99 -1.90", "O 2.59 -1.48 -1.90", "O 0.00 -2.95 -1.85", "O -2.56 1.49 -1.85", "O 2.57 1.49 -1.85", "O -0.84 -1.46 -4.11", "O -0.85 1.48 -4.11", "O 1.70 0.01 -4.11", "H 2.59 -4.41 -0.91", "H -5.13 -0.02 -0.90", "H 2.55 4.47 -0.90", "O 2.57 -4.44 -1.86"]}, "run_times": ["the ground state of a slab in VASP, in PBEsol and then r²SCAN and then HSE06, with its answer to a field (120 atoms): 606 s on 16 vCPUs (AMD EPYC).", "a core hole of a slab in VASP, in PBEsol and then r²SCAN and then HSE06, 3 runs (120 atoms): 252 to 352 s each on 16 vCPUs (AMD EPYC)."]}